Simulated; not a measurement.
{"formula": "NaPrFeH6", "space_group": "P3m1", "property": "band gap", "method": {"name": "HSE06, without phonons or spin–orbit coupling", "program": "our DFT code", "known_error": "In our tests on eight compounds of Cr, Fe, Co or Ni without moments, HSE06's gap was always wider than the measured one, by 0.5 to 2.3 eV, about as much as it lay above plain r²SCAN's."}, "notes": ["If this gap lies between the filled and the empty d levels of Fe, HSE06 may overstate it, since in pyrite it sets such levels over 1 eV farther apart than GW does (Zhang and Jiang, 2021, Front. Chem. 9, 747972).", "Real 4f levels can lie within the gap, and absorb light below it.", "The remaining notes are on the crystal's structure and ground state.", "Pr is calculated as trivalent, with its 4f electrons held in the core, so their moment and levels are left out. Its PAW file is pslibrary's, regenerated with an added f projector that was set by agreement with VASP.", "r²SCAN puts the magnetic metals Cr, Fe and Co too low in energy beside many of their compounds, so this crystal's energy above the hull may be too high."], "values": {"band_gap_eV": 2.97, "gap_type": "direct", "valence_top_at": "H", "conduction_bottom_at": "H", "least_direct_gap_eV": 2.97}, "structure": {"cell": {"a": 4.793, "c": 4.23}, "sites": [["Na", "1a", 0, 0, 0], ["Pr", "1b", "1/3", "2/3", 0.498], ["Fe", "1c", "2/3", "1/3", 0.7734], ["H", "3d", 0.5042, 0.4958, 0.9898], ["H", "3d", 0.8228, 0.1772, 0.5549]], "relaxed_in": "r²SCAN", "starting_structure": "a calculated one from the Alexandria database"}, "ground_state": {"method": "r²SCAN", "program": "our DFT code", "energy_above_hull_meV_per_atom": 5, "band_gap_eV": 1.21, "magnetic_order_without_4f_moments": "none"}, "run_times": {"this_property": ["Our DFT code, HSE06 single point with band energies (9 atoms, 243 k-points, bands at 5 k-points): 90 s on 16 vCPUs (Intel Xeon)."]}}